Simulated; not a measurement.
{"formula": "Bi2Zr2O7", "space_group": "Fd-3m", "property": "band gap", "method": {"name": "HSE06, without phonons or spin–orbit coupling, but for the values that name the coupling", "program": "dft", "known_error": "In our tests on 56 compounds of Tl, Pb or Bi, HSE06 without spin–orbit coupling missed the measured gap by 0.5 eV on average, and was usually too wide."}, "notes": ["The change that spin–orbit coupling makes to the gap is from HSE06 made self-consistent with it.", "In our tests on 16 gaps under 4 eV, HSE06 with the coupling was 0.2 eV narrower than measured on average, and it can be 1 eV narrower in an ionic crystal."], "caution": "The crystal's structure or ground state is in some doubt; see the notes after the results.", "structure": {"origin_choice": 2, "cell": {"a": 10.724}, "sites": [["Bi", "16c", 0, 0, 0], ["Zr", "16d", 0.5, 0.5, 0.5], ["O", "8a", 0.125, 0.125, 0.125], ["O", "48f", 0.4166, 0.125, 0.125]], "relaxed_in": "r²SCAN", "starting_structure": "a calculated one from the Materials Project"}, "values": {"band_gap_eV": 4.03, "gap_type": "direct", "valence_top_at": "X", "conduction_bottom_at": "X", "least_direct_gap_eV": 4.03, "band_gap_with_spin_orbit_eV": 3.45, "gap_type_with_spin_orbit": "indirect", "least_direct_gap_with_spin_orbit_eV": 3.48}, "measured": ["Measured on Bi2Zr2O7 (defect fluorite, Fm-3m): band gap 2.27 eV (powder, UV-Vis-NIR diffuse reflectance)."], "ground_state": {"method": "r²SCAN", "program": "dft", "energy_above_hull_meV_per_atom": 75, "band_gap_eV": 3.31, "band_gap_with_spin_orbit_eV": 2.76, "magnetic_order": "none"}, "notes_on_the_results": {"notes": ["The remaining notes are on the crystal's structure and ground state.", "Another structure of this formula, one built by analogy with a form of Bi₂Hf₂O₇, in space group C2, lies 42 meV per atom below the crystal."]}, "run_times": {"this_property": ["HSE06 single point with band energies, 2 runs (22 atoms, 16 k-points): 17 s (bands at 2 k-points) and 17 s (bands at 1 k-point) on 16 vCPUs (AMD EPYC).", "HSE06+SOC single point with band energies (22 atoms, 16 k-points, bands at 1 k-point): 94 s on 32 vCPUs (AMD EPYC).", "Together these used 59 vCPU-minutes."]}}